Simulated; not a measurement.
{"material": "amorphous Hf₉₂Zr₈ oxide", "family": "amorphous high-κ oxides", "design": {"base": "Hf", "second": "Zr", "second_percent": 8, "third": null, "third_percent": 0, "fourth": null, "fourth_percent": 0, "nitrogen": 0}, "nominal_atomic_percent": {"Hf": 30.67, "O": 66.67, "Zr": 2.67}, "method": "One cell of this glass, which learned potentials quenched from the melt and DFT then relaxed. One cell's values scatter about the glass's. Springs kept the hot anions from pairing. So fast a quench leaves more disorder than a real glass has, and the composition may really crystallise or unmix. VASP then calculated the cells in r²SCAN+rVV10 at one k-point, without spin. A cell counts as relaxed if no force is over 0.15 eV/Å. A learned potential proposes how the ions follow a strain or a field, and directions in which it slides are pinned. That can leave one cell's modulus a fifth too high. The moduli are Voigt's averages, an upper bound. Neighbours are counted within 1.32 times the cation's usual distance to its three nearest anions, and their means are over the cations. The mean bond length averages each kind of bond's median. The formation energy is from the elements' crystals and molecules, whose runs had their own cutoff and k-meshes, with no correction. The electrons' responses are plain r²SCAN's. The spectrum is of independent electrons on a finer mesh, with the empty bands raised by HSE06's shift. Tauc's line is fitted where α is 30,000 to 200,000 per cm, and no gap is given where it ends well below the cells' lowest transitions. The index is at 633 nm, from ε∞ in a finite field, with that spectrum's dispersion.", "check_against_measurements": {"summary": "Against measurements on dense films and bulk glasses of oxides and oxynitrides, this method's mean error, and its root-mean-square error in a change, were: density 1% low and 5% (45 cases); Young's modulus 18% low and 21% (29 cases); index 1% high and 3% (34 cases); dielectric constant κ 3% low and 37% (76 cases); Tauc gap 13% low and 23% (31 cases, and 1 with no value). Over amorphous materials of all sorts, they were 1% high and 2% for 50 bond lengths, and 1% high and 13% for 53 coordination numbers. No formation energy or thermal conductivity was compared.", "properties": {"density": {"bar": "met", "least_change_taken_as_resolved": "12%"}, "Young's modulus": {"bar": "missed, with an error in a change of 21% (23% among films), against a bar of 11% and 64% for predicting no change", "least_change_taken_as_resolved": "26%"}, "refractive index": {"bar": "missed, with an error in a change of 4.1% among films, against a bar of 3.5% and 19% for predicting no change", "least_change_taken_as_resolved": "7%"}, "dielectric constant κ": {"bar": "missed, with an error in a change of 37% (45% among films), against a bar of 15% and 90% for predicting no change", "least_change_taken_as_resolved": "57%"}, "Tauc gap": {"bar": "missed, with an error in a change of 23%, against a bar of 9% and 39% for predicting no change", "least_change_taken_as_resolved": "26%"}, "mean bond length": {"bar": "missed, with an error in a change of 2.7% among films, against a bar of 2% and 22% for predicting no change", "least_change_taken_as_resolved": "4%"}, "mean coordination number": {"bar": "missed, with an error in a change of 13% (15% among films), against a bar of 10% and 69% for predicting no change", "least_change_taken_as_resolved": "17%"}}}, "atoms_in_the_cell": {"Hf": 31, "O": 68, "Zr": 3}, "density_g_per_cm3": 9.212, "youngs_modulus_gpa": 159.818, "mean_coordination": 6.588, "mean_bond_length_angstrom": 2.118, "formation_energy_ev_per_atom": -3.734, "static_dielectric_constant": 20.045, "refractive_index": 2.112, "tauc_gap_ev": 5.368, "bulk_modulus_gpa": 128.242, "shear_modulus_gpa": 61.835, "electronic_dielectric_constant": 4.331, "hse06_gap_between_levels_at_gamma_ev": 5.116, "failures": [], "structure_from_the_learned_potential": {"cubic_cell_side_angstrom": 10.774, "positions_angstrom": {"Hf": [[1.908, 5.519, 4.685], [4.838, 1.446, 8.59], [6.905, 3.727, 2.683], [6.11, 2.066, 5.75], [3.657, 2.995, 3.46], [8.749, 10.134, 5.314], [3.682, 10.544, 3.685], [0.957, 7.077, 7.522], [3.348, 6.986, 2.315], [10.094, 9.764, 8.699], [5.777, 9.179, 6.331], [1.101, 1.546, 4.686], [1.904, 5.72, 10.358], [2.705, 10.254, 7.191], [9.343, 5.919, 9.934], [9.186, 4.261, 4.68], [7.244, 3.826, 8.483], [6.52, 9.144, 3.11], [5.779, 1.073, 0.81], [9.144, 1.464, 2.89], [1.336, 9.26, 1.023], [2.708, 3.845, 7.286], [5.639, 5.451, 5.298], [1.79, 1.886, 10.247], [0.479, 4.066, 1.933], [10.572, 1.954, 7.522], [4.699, 4.063, 10.705], [4.505, 6.582, 8.272], [6.414, 6.917, 0.829], [8.967, 9.273, 1.17], [0.855, 8.636, 4.257]], "O": [[6.886, 0.143, 5.614], [9.603, 0.465, 1.216], [5.182, 7.85, 2.107], [1.299, 2.994, 8.484], [4.497, 1.379, 4.651], [5.77, 5.082, 9.238], [4.131, 8.463, 7.359], [1.523, 6.96, 3.272], [0.03, 5.633, 0.729], [1.187, 9.178, 7.94], [8.209, 5.703, 8.233], [0.178, 2.342, 3.05], [4.015, 6.062, 4.072], [2.41, 3.369, 5.13], [6.78, 4.092, 6.437], [10.286, 2.784, 5.687], [9.601, 0.12, 7.05], [10.722, 2.685, 0.402], [2.175, 7.489, 0.601], [9.801, 7.784, 8.059], [6.947, 9.832, 0.95], [8.497, 10.469, 9.818], [4.31, 2.708, 7.088], [6.405, 4.98, 1.188], [9.979, 8.517, 5.416], [5.185, 10.761, 2.377], [2.664, 9.076, 2.647], [2.552, 6.965, 8.746], [0.114, 4.896, 3.875], [8.978, 3.734, 2.558], [6.239, 2.621, 10.016], [8.142, 7.599, 10.523], [7.748, 2.398, 4.304], [6.149, 6.921, 6.684], [4.723, 0.056, 7.028], [7.75, 7.788, 2.21], [5.554, 7.675, 9.87], [0.044, 0.852, 9.337], [5.393, 3.656, 4.276], [1.325, 5.204, 6.628], [10.523, 8.912, 10.572], [7.324, 5.247, 4.025], [1.483, 1.136, 6.627], [2.496, 1.373, 3.149], [2.862, 0.652, 8.749], [6.637, 1.887, 7.686], [2.385, 4.471, 2.806], [5.03, 2.841, 1.838], [9.375, 5.825, 5.835], [2.088, 10.167, 5.023], [10.286, 0.315, 4.344], [8.968, 2.605, 8.498], [0.346, 5.741, 9.017], [3.977, 5.783, 0.77], [2.089, 3.818, 0.423], [7.385, 9.03, 7.688], [5.473, 10.737, 9.867], [3.917, 2.139, 10.401], [4.046, 5.383, 6.655], [10.65, 9.0, 2.424], [4.912, 9.13, 4.494], [1.949, 0.255, 0.585], [3.355, 4.68, 9.13], [8.52, 4.173, 10.312], [1.719, 7.448, 5.673], [7.53, 1.927, 1.445], [8.176, 10.347, 3.239], [7.395, 8.475, 5.033]], "Zr": [[9.077, 1.949, 10.468], [8.327, 7.156, 6.725], [6.808, 9.292, 9.605]]}}, "structure_relaxed_by_dft": {"cubic_cell_side_angstrom": 10.752, "positions_angstrom": {"Hf": [[1.915, 5.514, 4.681], [4.826, 1.434, 8.575], [6.897, 3.713, 2.681], [6.092, 2.06, 5.739], [3.653, 2.996, 3.436], [8.731, 10.117, 5.308], [3.673, 10.523, 3.672], [0.934, 7.056, 7.494], [3.334, 6.961, 2.308], [10.08, 9.745, 8.681], [5.757, 9.159, 6.309], [1.113, 1.554, 4.678], [1.888, 5.7, 10.318], [2.7, 10.231, 7.174], [9.314, 5.919, 9.906], [9.171, 4.256, 4.674], [7.231, 3.818, 8.473], [6.505, 9.126, 3.099], [5.788, 1.061, 0.807], [9.138, 1.451, 2.88], [1.327, 9.223, 1.025], [2.702, 3.822, 7.273], [5.63, 5.438, 5.289], [1.785, 1.876, 10.229], [0.475, 4.067, 1.934], [10.55, 1.958, 7.507], [4.686, 4.049, 10.688], [4.49, 6.57, 8.246], [6.357, 6.89, 0.813], [8.945, 9.245, 1.171], [0.856, 8.623, 4.245]], "O": [[6.863, 0.138, 5.59], [9.6, 0.449, 1.212], [5.152, 7.849, 2.095], [1.29, 2.997, 8.487], [4.48, 1.38, 4.635], [5.753, 5.072, 9.222], [4.112, 8.451, 7.342], [1.51, 6.948, 3.263], [0.023, 5.622, 0.717], [1.18, 9.154, 7.923], [8.179, 5.695, 8.212], [0.186, 2.347, 3.053], [4.011, 6.044, 4.063], [2.411, 3.37, 5.108], [6.768, 4.079, 6.422], [10.275, 2.79, 5.681], [9.591, 0.125, 7.035], [10.697, 2.678, 0.417], [2.169, 7.458, 0.598], [9.765, 7.767, 8.064], [6.931, 9.829, 0.949], [8.479, 10.441, 9.798], [4.312, 2.695, 7.06], [6.398, 4.959, 1.192], [9.955, 8.496, 5.427], [5.174, 10.739, 2.375], [2.629, 9.05, 2.662], [2.536, 6.939, 8.713], [0.126, 4.889, 3.872], [8.97, 3.731, 2.563], [6.226, 2.608, 10.002], [8.092, 7.584, 10.498], [7.741, 2.398, 4.301], [6.132, 6.913, 6.662], [4.711, 0.059, 7.003], [7.711, 7.762, 2.193], [5.517, 7.663, 9.832], [0.04, 0.852, 9.32], [5.385, 3.647, 4.263], [1.338, 5.188, 6.625], [10.496, 8.878, 10.549], [7.316, 5.242, 4.021], [1.494, 1.158, 6.624], [2.495, 1.38, 3.127], [2.847, 0.65, 8.733], [6.628, 1.875, 7.673], [2.394, 4.492, 2.786], [5.029, 2.823, 1.832], [9.399, 5.798, 5.861], [2.083, 10.16, 5.023], [10.27, 0.317, 4.343], [8.946, 2.604, 8.477], [0.331, 5.728, 8.986], [4.0, 5.784, 0.761], [2.101, 3.807, 0.427], [7.376, 9.024, 7.66], [5.458, 10.709, 9.848], [3.903, 2.133, 10.373], [4.041, 5.358, 6.637], [10.613, 8.973, 2.428], [4.893, 9.111, 4.482], [1.944, 0.24, 0.586], [3.346, 4.666, 9.104], [8.497, 4.172, 10.286], [1.724, 7.436, 5.658], [7.53, 1.927, 1.445], [8.163, 10.329, 3.232], [7.38, 8.454, 5.014]], "Zr": [[9.064, 1.927, 10.441], [8.319, 7.145, 6.698], [6.789, 9.264, 9.579]]}}, "run_times": ["melt and quench on the learned potential PET-MAD-S 1.6 (with VASP's single points, to correct its pressure), 6 runs (99 to 102 atoms): 4,511 to 11,096 s each on 4 vCPUs (AMD EPYC).", "r²SCAN+rVV10 relaxation in VASP, 6 runs (99 to 102 atoms): 331 to 805 s each on 16 vCPUs (AMD EPYC).", "r²SCAN response to a field in VASP, 4 runs (99 to 102 atoms): 1,334 to 2,239 s each on 16 vCPUs (AMD EPYC).", "r²SCAN+rVV10 force constants in VASP, 4 runs (99 to 102 atoms): 459 to 831 s each on 16 vCPUs (AMD EPYC).", "r²SCAN+rVV10 elastic constants in VASP, 6 runs (99 to 102 atoms): 819 to 1,478 s each on 16 vCPUs (AMD EPYC, Intel Xeon).", "HSE06 levels in VASP, 4 runs (99 to 102 atoms): 217 to 342 s each on 16 vCPUs (AMD EPYC, Intel Xeon).", "r²SCAN optical spectrum in VASP, 4 runs (99 to 102 atoms): 804 to 1,076 s each on 16 vCPUs (AMD EPYC, Intel Xeon)."]}